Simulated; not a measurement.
{"formula": "YScO3", "space_group": "P6_3/mmc", "property": "orbital make-up of the electronic states", "method": {"name": "r²SCAN, with Löwdin's projections of the states", "program": "our DFT code", "known_error": "In our tests on 61 crystals, our DFT code and VASP agreed within 0.05 eV on a centre and 1 point on a share nine times in ten, but another choice of orbitals often changes a share by 10 to 60% of itself, and typically moves a centre by 0.1 eV, or by 0.3 for an early metal's d and 0.7 for a metal's p."}, "notes": ["Our DFT code projects the states on free atoms' orbitals, made orthogonal by Löwdin's method, and our own script averages over energy, so counts and shares are approximate.", "A shell's centre is the mean energy of the middle 80% of its filled states, over all its element's atoms, and its marks are the means around their 10% and 90% points. Its count includes its share of the bonds, so a formally empty shell has one too.", "What a shell has below the lowest energy that is counted, as in the 2s bands of N, O and F, is left out, so its count can be short.", "Energies are from the valence-band top, and states are counted down to −12 eV. A shell may have gaps between its marks, so its centre is a mean and needn't be a level. Weight in a distant band can pull a mark far out, and the centre too.", "The shares of the highest filled and the lowest empty state are means over any states that are degenerate with them. Those within 0.3 eV can differ, since a flatter band nearby can outweigh that state.", "The rest of the states lies in shells that aren't named, such as most elements' outer s, or in no orbital, as between the atoms. Most metals' empty p shells aren't projected on, so their neighbours' counts and shares take in part of that weight.", "The d shells of Y and Sc are wide enough to take in part of the neighbours' states, so their weight in the filled states can be too high.", "The remaining notes are on the crystal's structure and ground state.", "The gap in r²SCAN is typically 20 to 30% too narrow, by our tests."], "caution": "The crystal's structure or ground state is in some doubt; see the notes after the results.", "structure": {"cell": {"a": 3.566, "c": 12.27}, "sites": [["Y", "2a", 0, 0, 0], ["Sc", "2c", "1/3", "2/3", 0.25], ["O", "2b", 0, 0, 0.25], ["O", "4f", "1/3", "2/3", 0.0825]], "relaxed_in": "r²SCAN", "starting_structure": "a calculated one from the Materials Project"}, "values": {"filled_shells": {"Y 4d": {"electrons_per_atom": 1.2, "centre_eV": -2.27, "lower_mark_eV": -3.2, "upper_mark_eV": -1.0}, "Sc 3d": {"electrons_per_atom": 1.2, "centre_eV": -2.55, "lower_mark_eV": -3.2, "upper_mark_eV": -1.3}, "O 2p": {"electrons_per_atom": 5.0, "centre_eV": -1.84, "lower_mark_eV": -3.1, "upper_mark_eV": -0.5}}, "shares_within_0.3_eV_of_the_valence_band_top_percent": {"O 2p": 96, "Y 4d": 1, "the rest": 2}, "shares_within_0.3_eV_of_the_conduction_band_bottom_percent": {"Sc 3d": 91, "O 2p": 4, "Y 4d": 2, "the rest": 4}, "shares_of_the_highest_filled_state_percent": {"O 2p": 98, "the rest": 2}, "shares_of_the_lowest_empty_state_percent": {"Sc 3d": 93, "O 2p": 3, "Y 4d": 2, "the rest": 3}}, "ground_state": {"method": "r²SCAN", "program": "our DFT code", "energy_above_hull_meV_per_atom": 37, "magnetic_order": "none"}, "notes_on_the_results": {"notes": ["The remaining notes are on the crystal's structure and ground state.", "Another structure of this formula, one from the Materials Project in space group Pnma, lies 21 meV per atom below the crystal."]}, "run_times": {"this_property": ["Our DFT code, r²SCAN single point with density of states (10 atoms, 192 k-points, 1,620-point k-mesh for the density of states): 6 s on 16 vCPUs (AMD EPYC)."]}}